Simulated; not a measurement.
{"formula": "BaIrIn4", "space_group": "Pmma", "property": "surface energy and work function", "of": {"face": "(0 0 1)", "termination": "Ba, with 2 In at 0.81 Å beneath it as cut"}, "method": {"name": "r²SCAN on a slab", "program": "dft", "known_error": "In our r²SCAN tests, work functions were 0.2 eV too low on average and up to 0.7 (37 faces of 16 crystals), and five elements' mean surface energies within 21% of measurement; compounds' are untested."}, "notes": ["The surface stress is rough: in our test on one face of a metal, it went from 0.8 to 1.9 N/m with the mesh and the thickness.", "The cut breaks 20.8 Ba–In (3.68 Å), 5.2 Ba–Ir (3.40 Å) and 5.2 In–In (3.51 Å) bonds per nm², for the two new faces together.", "The slab is bare and stoichiometric. A learned potential (PET-OMat) chose its cut and starting positions, from which r²SCAN relaxed it. A reconstruction may have been missed, and no other thickness was tried.", "The values leave out spin–orbit coupling."], "values": {"surface_energy_J_per_m2": 0.66, "work_function_eV": 2.73, "tensile_surface_stress_averaged_over_directions_N_per_m": 0.9, "outer_atoms_move_out_from_slab_middle_A": {"Ba": -0.06}}, "structure": {"cell": {"a": 8.705, "b": 4.416, "c": 8.006}, "sites": [["Ba", "2e", 0.25, 0, 0.395], ["Ir", "2e", 0.25, 0, 0.8191], ["In", "2a", 0, 0, 0], ["In", "2f", 0.25, 0.5, 0.0567], ["In", "4j", 0.0695, 0.5, 0.7055]], "relaxed_in": "r²SCAN", "starting_structure": "a measured one from the Crystallography Open Database", "slab": {"atoms": 24, "thickness_A": 16.0, "surface_cell": {"a": 4.42, "b": 8.7, "gamma": 90.0}}}, "ground_state": {"method": "r²SCAN", "program": "dft", "energy_above_hull_meV_per_atom": 2, "magnetic_order": "none"}, "run_times": {"this_property": ["The learned potential PET-OMat, first guess at the structure, which DFT may not use (12 atoms): 9 s on 4 vCPUs (AMD EPYC).", "The learned potential PET-OMat, screening and relaxations of candidate slabs, 3 runs (at most 112 atoms): from 57 s (1 face) to 4.0 min (13 faces) on 16 vCPUs, summing to 6.0 min.", "r²SCAN relaxation in a fixed cell, 5 runs (cell with vacuum): from 34 s (24 atoms, 45 k-points, 4 steps) to 4.1 min (24 atoms, 36 k-points, 6 steps) on 16 vCPUs, summing to 9.9 min.", "r²SCAN single point, 10 runs: from 21 s (12 atoms, 819 k-points) to 3.7 min (48 atoms, 52 k-points, cell with vacuum) on 16 vCPUs, summing to 13 min.", "Together these used 7.7 vCPU-hours.", "These runs were for 5 cuts of its faces together."]}}